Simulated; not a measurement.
{"formula": "Sr3Al2N4", "space_group": "Pnna", "property": "band gap", "method": {"name": "HSE06, without phonons or spin–orbit coupling, but for the values that name the coupling", "program": "dft", "known_error": "In our tests on 150 semiconductors to which it gave 1 to 4 eV, HSE06 missed the measured gap by 0.3 eV on average, and was up to about 1 eV too narrow in ionic ones."}, "notes": ["HSE06's band edges were sought on its k-mesh, at points where the ground state's bands lie at or near their edges, and where its own levels pointed to a narrower gap. So a place that symmetry doesn't fix is usually taken from those bands, and is only rough.", "Coordinates of k are in the reciprocal axes of the conventional cell."], "caution": "The crystal's structure or ground state is in some doubt; see the notes after the results.", "values": {"band_gap_eV": 3.01, "gap_type": "indirect", "valence_top_at": "near k = (0, 0, 0.33)", "conduction_bottom_at": "Γ", "least_direct_gap_eV": 3.08, "least_direct_gap_at": "Γ", "band_gap_with_spin_orbit_eV": 3.01}, "structure": {"cell": {"a": 5.908, "b": 9.981, "c": 9.565}, "sites": [["Sr", "4c", 0.25, 0, 0.0949], ["Sr", "8e", 0.1167, 0.1551, 0.4151], ["Al", "4c", 0.25, 0, 0.77], ["Al", "4d", 0.6697, 0.25, 0.25], ["N", "8e", 0.0205, 0.0973, 0.6703], ["N", "8e", 0.132, 0.646, 0.6283]], "relaxed_in": "r²SCAN", "starting_structure": "a calculated one from the Materials Project"}, "ground_state": {"method": "r²SCAN", "program": "dft", "energy_above_hull_meV_per_atom": 0, "band_gap_eV": 2.43, "magnetic_order": "none"}, "notes_on_the_results": {"notes": ["At their nearest, the two edges' k-points lie 0.22 Å⁻¹ apart.", "Spin–orbit coupling doesn't change the gap in r²SCAN on this structure, and so is taken not to change HSE06's.", "The remaining notes are on the crystal's structure and ground state.", "Learned potentials relaxed some other structures of this formula and put them higher, and DFT didn't calculate them, so one may still be lower."]}, "run_times": {"this_property": ["HSE06 single point with band energies (36 atoms, 16 k-points, bands at 1 k-point): 32 s on 32 vCPUs (AMD EPYC).", "r²SCAN+SOC single point with band energies (36 atoms, 16 k-points, with a search for the band edges over many further k-points): 36 s on 16 vCPUs (AMD EPYC).", "Together these used 27 vCPU-minutes.", "Of these, the runs added for a study of the band edges with spin–orbit coupling (methods run: r²SCAN+SOC) used 9.6 vCPU-minutes.", "A calculation may also rest on runs that weren't added for it."]}}